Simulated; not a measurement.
{"formula": "C12H14Br2N2Zn", "space_group": "C2/c", "property": "orbital make-up of the electronic states", "method": {"name": "r²SCAN+rVV10, with Löwdin's projections of the states", "program": "our DFT code", "known_error": "In our tests on 61 crystals, our DFT code and VASP agreed within 0.05 eV on a centre and 1 point on a share nine times in ten, but another choice of orbitals often changes a share by 10 to 60% of itself, and typically moves a centre by 0.1 eV, or by 0.3 for an early metal's d and 0.7 for a metal's p."}, "notes": ["Our DFT code projects the states on free atoms' orbitals, made orthogonal by Löwdin's method, and our own script averages over energy, so counts and shares are approximate.", "A shell's centre is the mean energy of the middle 80% of its filled states, over all its element's atoms, and its marks are the means around their 10% and 90% points. Its count includes its share of the bonds, so a formally empty shell has one too.", "What a shell has below the lowest energy that is counted, as in the 2s bands of N, O and F, is left out, so its count can be short.", "In our tests against measurement (in arXiv:1505.05245 and arXiv:2007.11150), r²SCAN put the d states of Zn and Cd 1.6 to 3.2 eV too high.", "Energies are from the valence-band top, and states are counted down to −12 eV, or −17 for Zn 3d. A shell may have gaps between its marks, so its centre is a mean and needn't be a level. Weight in a distant band can pull a mark far out, and the centre too.", "The shares of the highest filled and the lowest empty state are means over any states that are degenerate with them. Those within 0.3 eV can differ, since a flatter band nearby can outweigh that state.", "The rest of the states lies in shells that aren't named, such as most elements' outer s, or in no orbital, as between the atoms. Most metals' empty p shells aren't projected on, so their neighbours' counts and shares take in part of that weight.", "These states are calculated without spin–orbit coupling, which would split Br 4p.", "The remaining notes are on the crystal's structure and ground state.", "In a crystal of molecules, the gap in r²SCAN+rVV10 was typically 35 to 45% narrower than by G₀W₀ in our tests."], "structure": {"cell": {"a": 24.946, "b": 4.842, "c": 12.014, "beta": 111.37}, "sites": [["N", "8f", 0.0602, 0.1953, 0.2132], ["H", "8f", 0.0442, 0.244, 0.1242], ["H", "8f", 0.0654, 0.376, 0.2599], ["H", "8f", 0.0843, 0.1998, 0.5856], ["H", "8f", 0.1535, 0.2705, 0.4088], ["H", "8f", 0.1748, 0.4676, 0.6425], ["H", "8f", 0.2446, 0.0051, 0.4654], ["H", "8f", 0.2554, 0.3652, 0.832], ["Zn", "4e", 0, 0.9654, 0.25], ["C", "8f", 0.114, 0.0508, 0.244], ["C", "8f", 0.1196, 0.1561, 0.6687], ["C", "8f", 0.1587, 0.109, 0.351], ["C", "8f", 0.1706, 0.305, 0.7009], ["C", "8f", 0.2096, 0.0406, 0.8821], ["C", "8f", 0.2157, 0.2481, 0.8076], ["Br", "8f", 0.0488, 0.3208, 0.919]], "relaxed_in": "r²SCAN+rVV10", "starting_structure": "a measured one from the Crystallography Open Database"}, "values": {"filled_shells": {"N 2p": {"electrons_per_atom": 4.1, "centre_eV": -6.13, "lower_mark_eV": -9.0, "upper_mark_eV": -1.8}, "H 1s": {"electrons_per_atom": 0.6, "centre_eV": -5.82, "lower_mark_eV": -9.4, "upper_mark_eV": -3.0}, "Zn 3d": {"electrons_per_atom": 10.0, "centre_eV": -5.61, "lower_mark_eV": -6.3, "upper_mark_eV": -4.3}, "C 2p": {"electrons_per_atom": 2.9, "centre_eV": -4.37, "lower_mark_eV": -9.1, "upper_mark_eV": -0.6}, "Br 4p": {"electrons_per_atom": 5.7, "centre_eV": -1.44, "lower_mark_eV": -3.2, "upper_mark_eV": -0.8}}, "shares_within_0.3_eV_of_the_valence_band_top_percent": {"C 2p": 80, "N 2p": 13, "Br 4p": 4, "Zn 3d": 1, "H 1s": 1, "the rest": 3}, "shares_within_0.3_eV_of_the_conduction_band_bottom_percent": {"C 2p": 84, "H 1s": 1, "Br 4p": 1, "the rest": 13}, "shares_of_the_highest_filled_state_percent": {"C 2p": 80, "N 2p": 15, "Br 4p": 1, "Zn 3d": 1, "the rest": 2}, "shares_of_the_lowest_empty_state_percent": {"C 2p": 81, "Br 4p": 1, "H 1s": 1, "the rest": 17}}, "ground_state": {"method": "r²SCAN+rVV10", "program": "our DFT code", "energy_above_hull_meV_per_atom": 133, "magnetic_order": "none"}, "notes_on_the_results": {"notes": ["The remaining notes are on the crystal's structure and ground state.", "Its volume ends 7% smaller than in the measured structure from which it began. The calculation leaves out thermal and zero-point expansion."]}, "run_times": {"this_property": ["Our DFT code, r²SCAN+rVV10 single point with density of states (62 atoms, 108 k-points, 720-point k-mesh for the density of states): 3.2 min on 16 vCPUs (AMD EPYC)."]}}